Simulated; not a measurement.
{"formula": "CdAlSbTe", "space_group": "R3m", "property": "point defect", "of": {"defect": "Al on Cd's site"}, "method": {"name": "HSE06 supercell at one k-point, with the atoms held where r²SCAN+rVV10 left them after a search in PBEsol, and corrected for its size", "program": "VASP 6.6.1, with our DFT code for the band gap and the permittivities, and pydefect 0.10.1 for the correction", "known_error": "This sort of defect wasn't checked systematically, but donors' levels deeper than 0.1 eV were 0.3 eV from measured ones on average, and anion vacancies' 0.5 eV."}, "notes": ["Charges from +1 to −1 were calculated, in a supercell of 48 atoms whose images lie 11.8 Å apart. There, at one mean-value k-point, away from Γ, VASP relaxed twelve defect structures with PBEsol, and then, with r²SCAN+rVV10, the best at each charge that the defect held. A relaxation stops, often at its first step in the second functional, once it is predicted to gain under 4 meV more in the first or 8 meV in the second, and that gain is counted. One that runs out of steps may have up to 50 meV left. The size correction (after Kumagai and Oba) uses a static permittivity of 11.0 to 11.6 by axis.", "Only the nearest neighbours are listed, so longer bonds may be left out.", "A shallow level's depth isn't the hybrid's own, since the model takes its mass and permittivity from the study in r²SCAN.", "The remaining notes are on the crystal's structure and ground state.", "The gap in r²SCAN+rVV10 is typically 20 to 30% too narrow, by our tests.", "With spin–orbit coupling a gap in r²SCAN+rVV10 is usually too narrow, so it needn't be nearer the real one than the gap without."], "structure": {"cell": {"a": 4.44, "c": 22.177}, "sites": [["Cd", "3a", 0, 0, 0], ["Al", "3a", 0, 0, 0.4946], ["Sb", "3a", 0, 0, 0.1249], ["Te", "3a", 0, 0, 0.614]], "relaxed_in": "r²SCAN+rVV10", "starting_structure": "a calculated one from the Materials Project"}, "values": {"host_band_gap_eV": 1.78, "stable_charges": [1, 0], "transition_levels": [{"charges": "+1/0", "above_valence_band_eV": 1.77, "below_conduction_band_eV": 0.01, "kind": "shallow donor"}]}, "ground_state": {"method": "r²SCAN+rVV10", "program": "our DFT code", "energy_above_hull_meV_per_atom": 15, "magnetic_order": "none"}, "notes_on_the_results": {"notes": ["VASP then ran HSE06 on three of the defect's structures and on the perfect cell, with the atoms held. Those are the states that were stable in r²SCAN or might become so, and the hybrid hasn't tested any other charge. The valence-band top is the perfect cell's highest level, moved by r²SCAN's step from its k-point to the true top, and the gap of 1.8 eV is HSE06's by our DFT code. These values leave out spin–orbit coupling, which narrows the ground state's gap by 0.23 eV.", "As the Fermi level rises through the gap, the defect's charge goes from +1 to 0. (+1/0) is shallow: no deeper state of its electron was found, and a hydrogen-like model with a calculated band mass of 0.12 free-electron masses binds it by roughly 0.013 eV. No negative state was found to be stable in the gap (though the crossing (+1/−1) lies only 0.10 eV inside the conduction band).", "Counting from the valence-band top, the study from r²SCAN+rVV10's energies, in the same gap, has (+1/0) shallow, about 0.013 eV from the conduction-band bottom by a hydrogen-like model.", "At a charge of +1, it has 3 Te at 2.67 Å and 1 Sb at 2.72 Å, where Cd had 1 Sb at 2.77 Å and 3 Te at 2.82 Å."]}, "run_times": {"this_property": ["Our DFT code, r²SCAN single point, 2 runs (4 atoms): 2 s (75 k-points) and 7 s (338 k-points) on 4 vCPUs.", "Our DFT code, r²SCAN single point with band energies, 3 runs (4 atoms): from 3 s (75 k-points, bands at 3 k-points) to 14 s (196 k-points, bands at 4 k-points) on 4 vCPUs (AMD EPYC), summing to 23 s.", "Our DFT code, HSE06 single point with band energies (4 atoms, 75 k-points, bands at 1 k-point): 25 s on 16 vCPUs (AMD EPYC).", "Our DFT code, r²SCAN DFPT Γ-point phonons, permittivity and Born charges with their ground state (4 atoms, 108 k-points, 432-point k-mesh for the density and further k-points of its own for the field's response): 3.5 min on 4 vCPUs (Intel Xeon).", "pydefect, finite-size charge corrections, 14 runs: 2 to 3 s each on 4 vCPUs, summing to 30 s.", "Its runs, timed or not, include those on the perfect crystal, and the semilocal search for the defect's structures."]}}